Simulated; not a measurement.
{"formula": "CuMg2InSe4", "space_group": "Cm", "property": "surface energy and band edges", "of": {"face": "(1 1 0)", "terminations": ["Se, with Mg at 0.26 Å, Se at 1.02 Å and In at 1.23 Å beneath it as cut", "Cu, with Se at 0.25 Å beneath it as cut"]}, "method": {"name": "r²SCAN+rVV10 on a slab, with HSE06 for the band edges that are marked so", "program": "dft", "known_error": "In our tests on ten faces, ionisation energies were on average 0.4 eV off in HSE06 and 0.8 in r²SCAN, and up to 1.1 and 1.7 too low (MgO), and seven faces' affinities 0.3 and 0.4 eV off on average, and up to 0.9 and 1.2; the surface energy is untested."}, "notes": ["The cut breaks 4.0 Cu–Se (2.43 to 2.44 Å), 4.0 Mg–Se (2.51 to 2.57 Å) and 2.0 In–Se (2.64 Å) bonds per nm², for the two new faces together.", "The slab's two sides differ, so its energy and stress are their means, and any pair of numbers is in the order of the terminations.", "The slab is bare and stoichiometric. A learned potential (PET-OMat) chose its cut and starting positions, from which r²SCAN+rVV10 relaxed it, with its middle held. A reconstruction may have been missed.", "The remaining notes are on the crystal's structure and ground state.", "r²SCAN+rVV10 puts Cu's and Ag's filled d levels too high, so such a compound's gap is typically 0.6 to 1.1 eV too narrow, and can close."], "caution": "Some of these results are doubtful; see the notes after them.", "structure": {"cell": {"a": 15.263, "b": 4.158, "c": 7.186, "beta": 118.16}, "sites": [["Cu", "2a", 0, 0, 0], ["Mg", "2a", 0.247, 0, 0.587], ["Mg", "2a", 0.743, 0, 0.0988], ["In", "2a", 0.4896, 0, 0.5177], ["Se", "2a", 0.1809, 0, 0.194], ["Se", "2a", 0.4372, 0, 0.809], ["Se", "2a", 0.6842, 0, 0.6994], ["Se", "2a", 0.9367, 0, 0.2609]], "relaxed_in": "r²SCAN+rVV10", "starting_structure": "a calculated one, made by putting other elements into a structure from the Materials Project or the Crystallography Open Database and relaxing it with the learned potential PET-OMat", "slab": {"atoms": 40, "thickness_A": 19.9, "surface_cell": {"a": 7.19, "b": 7.9, "gamma": 63.0}}}, "values": {"mean_surface_energy_J_per_m2": 0.59, "ionisation_energy_eV": [4.48, 4.97], "electron_affinity_eV": [4.24, 4.72], "ionisation_energy_hse06_eV": [5.07, 5.58], "electron_affinity_hse06_eV": [4.04, 4.55], "mean_tensile_surface_stress_averaged_over_directions_N_per_m": 0.4, "outer_atoms_move_out_from_slab_middle_A": [{"Se": 0.04}, {"Cu": -1.07}]}, "ground_state": {"method": "r²SCAN+rVV10", "program": "dft", "energy_above_hull_meV_per_atom": 45, "magnetic_order": "none"}, "notes_on_the_results": {"notes": ["Relaxing forms new In–Se bonds of 2.69 Å in place of severed ones.", "It moves Se atoms by up to 1.3 Å, so the values are of a face that has rearranged, and may no longer end as it was cut."]}, "run_times": {"this_property": ["The learned potential PET-OMat, first guess at the structure, which DFT may not use (8 atoms): 10 s on 4 vCPUs (Intel Xeon).", "The learned potential PET-OMat, screening and relaxations of candidate slabs, 3 runs (at most 128 atoms): from 56 s (1 face) to 4.3 min (14 faces) on 16 vCPUs, summing to 6.4 min.", "r²SCAN+rVV10 single point, 20 runs: from 20 s (16 atoms, 96 k-points) to 6.9 min (80 atoms, 35 k-points, cell with vacuum) on 16 vCPUs (AMD EPYC), summing to 31 min.", "r²SCAN+rVV10 single point, 5 runs: from 27 s to 37 s (both of those: 8 atoms, 168 k-points) on 4 vCPUs, summing to 2.7 min.", "r²SCAN+rVV10 relaxation in a fixed cell (16 atoms, 18 k-points, cell with vacuum, 6 steps): 2.3 min on 4 vCPUs (Intel Xeon Platinum 8488C).", "r²SCAN+rVV10 relaxation in a fixed cell, 5 runs (cell with vacuum): from 28 s (16 atoms, 18 k-points, 5 steps) to 72 s (40 atoms, 12 k-points, 6 steps) on 16 vCPUs (AMD EPYC), summing to 4.1 min.", "r²SCAN+rVV10 single point with band energies, 3 runs (cell with vacuum): from 70 s (24 atoms, 28 k-points, bands at 32 k-points) to 90 s (40 atoms, 16 k-points, bands at 20 k-points) on 16 vCPUs (AMD EPYC), summing to 3.9 min.", "r²SCAN+rVV10 single point with band energies, 2 runs (8 atoms, bands at 1 k-point): 15 s (80 k-points) and 18 s (108 k-points) on 4 vCPUs (AMD EPYC).", "HSE06 single point (8 atoms, 80 k-points): 23 s on 16 vCPUs (AMD EPYC).", "HSE06 single point, 3 runs (cell with vacuum): from 6.9 min (16 atoms, 16 k-points) to 14 min (24 atoms, 9 k-points) on 16 vCPUs (AMD EPYC), summing to 28 min.", "Together these used 20 vCPU-hours.", "These runs were for 5 cuts of its faces together."]}}